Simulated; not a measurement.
{"formula": "Li2TiF6", "space_group": "P4_2/mnm", "property": "dielectric response", "method": {"name": "r²SCAN perturbation theory, at 0 K", "program": "dft", "known_error": "In our tests against measurements, in r²SCAN, electronic permittivities under 5, in transition metals' compounds, were typically 10% off (4 crystals), and static ones under 20 were 4% off (85, mostly measured at room temperature)."}, "notes": ["The indices and the reflectance, at normal incidence, hold well below the gap and above the vibrations, and the polarisability is by Clausius and Mossotti's relation. A single permittivity is a mean over directions, and the single index and the reflectance follow from the mean electronic permittivity. The principal indices are listed lowest first, and the birefringence is their spread.", "Tensors have x along a and y in the plane of a and b, and a Born tensor is that of the atom at its site's listed position, with a row for each direction of the field. An element's sites are numbered in the structure's order.", "The listed frequencies are harmonic, at Γ and transverse, with each degenerate set given once. Stability away from Γ wasn't calculated.", "The remaining notes are on the crystal's structure and ground state.", "The gap of a halide in r²SCAN is typically 25 to 35% too narrow, by our tests."], "values": {"static_permittivity": 8.44, "electronic_permittivity": 2.37, "ionic_permittivity": 6.07, "refractive_index": 1.54, "principal_refractive_indices": [1.534, 1.534, 1.556], "birefringence": 0.022, "reflectance_below_the_gap": 0.045, "electronic_polarisability_Å3_per_formula_unit": 7.12, "static_permittivity_tensor": [[8.5, 0, 0], [0, 8.5, 0], [0, 0, 8.33]], "electronic_permittivity_tensor": [[2.35, 0, 0], [0, 2.35, 0], [0, 0, 2.42]], "born_charges_e": [{"site": "Li", "mean": 1.19, "tensor": [[1.17, 0.07, 0], [0.07, 1.17, 0], [0, 0, 1.22]]}, {"site": "Ti", "mean": 4.42, "tensor": [[4.35, 0.15, 0], [0.15, 4.35, 0], [0, 0, 4.57]]}, {"site": "F1", "mean": -1.15, "tensor": [[-1.38, -0.7, 0], [-0.7, -1.38, 0], [0, 0, -0.69]]}, {"site": "F2", "mean": -1.13, "tensor": [[-0.99, -0.35, -0.43], [-0.35, -0.99, -0.43], [-0.41, -0.41, -1.41]]}], "infrared_active_frequencies_cm-1": [88, 213, 231, 243, 264, 297, 311, 329, 365, 525, 558, 578], "permittivity_that_each_adds": [0.0, 0.2, 0.33, 1.58, 0.25, 1.24, 0.88, 0.35, 0.19, 0.68, 0.29, 0.07], "other_optical_frequencies_cm-1": [69, 115, 146, 149, 165, 183, 213, 222, 246, 284, 292, 294, 308, 313, 318, 320, 369, 390, 443, 485, 495, 530, 611, 623, 710], "highest_polar_longitudinal_frequency_cm-1": 719}, "structure": {"cell": {"a": 4.623, "c": 8.876}, "sites": [["Li", "4e", 0, 0, 0.3384], ["Ti", "2a", 0, 0, 0], ["F", "4f", 0.2874, 0.2874, 0], ["F", "8j", 0.3056, 0.3056, 0.3452]], "relaxed_in": "r²SCAN", "starting_structure": "a measured one from the Crystallography Open Database"}, "ground_state": {"method": "r²SCAN", "program": "dft", "energy_above_hull_meV_per_atom": 0, "magnetic_order": "none"}, "notes_on_the_results": {"notes": ["Of the 6.07 that the ions add to the mean permittivity, 1.58 comes from the vibration at 243 cm⁻¹ (kinetic energy 65% F, 21% Ti and 14% Li), 1.24 from that at 297 cm⁻¹ (49% F, 35% Li and 16% Ti) and 0.88 from that at 311 cm⁻¹ (63% Li, 27% F and 10% Ti). The lowest vibration that adds 0.1 or more is at 213 cm⁻¹ (56% F, 28% Li and 16% Ti), and adds 0.20. The polar vibrations' mean frequency, weighted by what each adds and taken over inverse squares, is 289 cm⁻¹.", "The lowest optical vibration's kinetic energy is 100% F, and the highest one's 47% Ti and 47% F.", "The structure's symmetry forbids piezoelectricity."]}, "run_times": {"this_property": ["r²SCAN DFPT Γ-point phonons, permittivity and Born charges with their ground state (18 atoms, 75 k-points, further k-points of its own for the field's response): 23 s on 16 vCPUs (AMD EPYC)."]}}